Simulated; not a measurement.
{"formula": "Ni(SO4)2", "space_group": "R3", "property": "electric field gradients and quadrupole couplings", "method": {"name": "r²SCAN+U (U = 2.4 eV on Ni)", "program": "our DFT code", "known_error": "In our tests on 74 crystals, none a known magnet or with a U, 83 quadrupole couplings lay typically 10% from the measured ones, but small ones can be far off, and in four salts with nearly degenerate d orbitals Fe's Mössbauer splittings were mostly 1.6 to 3 times too large."}, "notes": ["The gradients are for atoms at rest. Vzz is the tensor's principal value of largest size. A coupling is the size of eQVzz/h, for the isotope's tabulated quadrupole moment Q (Stone, IAEA, INDC(NDS)-0833, 2021). A site's number counts its element's sites in the structure's order.", "The gradients are those of the magnetic state, whose order, uneven filling of the orbitals or slight distortion can give a site a gradient or an asymmetry that the structure's symmetry forbids. Where it makes a site's atoms differ, the largest is given. An NQR line leaves out the hyperfine field of that order, which would split it.", "The remaining notes are on the crystal's structure and ground state.", "In our tests on oxides, the gap in r²SCAN with a U missed measured ones by 0.5 eV on average, and was about as often too wide as too narrow.", "r²SCAN+U can choose the wrong magnetic order, or give one to a crystal that really has none."], "caution": "Some of these results are doubtful; see the notes after them.", "values": {"sites": {"Ni1": {"Vzz_1e21_V_per_m2": -0.012, "asymmetry": 0.0, "isotope": "61Ni", "quadrupole_coupling_size_MHz": 0.048, "highest_NQR_line_MHz": 0.024}, "Ni2": {"Vzz_1e21_V_per_m2": 0.107, "asymmetry": 0.0, "isotope": "61Ni", "quadrupole_coupling_size_MHz": 0.419, "highest_NQR_line_MHz": 0.209}, "Ni3": {"Vzz_1e21_V_per_m2": 0.118, "asymmetry": 0.0, "isotope": "61Ni", "quadrupole_coupling_size_MHz": 0.462, "highest_NQR_line_MHz": 0.231}, "S1": {"Vzz_1e21_V_per_m2": 1.88, "asymmetry": 0.9, "isotope": "33S", "quadrupole_coupling_size_MHz": 3.16, "highest_NQR_line_MHz": 1.78}, "S2": {"Vzz_1e21_V_per_m2": 3.0, "asymmetry": 0.67, "isotope": "33S", "quadrupole_coupling_size_MHz": 5.03, "highest_NQR_line_MHz": 2.7}, "O1": {"Vzz_1e21_V_per_m2": 13.9, "asymmetry": 0.32, "Vzz_axis": "towards a neighbouring S", "isotope": "17O", "quadrupole_coupling_size_MHz": 8.59, "highest_NQR_line_MHz": 2.53}, "O2": {"Vzz_1e21_V_per_m2": 13.0, "asymmetry": 0.63, "Vzz_axis": "towards a neighbouring S", "isotope": "17O", "quadrupole_coupling_size_MHz": 8.02, "highest_NQR_line_MHz": 2.25}, "O3": {"Vzz_1e21_V_per_m2": 13.3, "asymmetry": 0.22, "Vzz_axis": "towards a neighbouring S", "isotope": "17O", "quadrupole_coupling_size_MHz": 8.22, "highest_NQR_line_MHz": 2.44}, "O4": {"Vzz_1e21_V_per_m2": -17.7, "asymmetry": 0.29, "Vzz_axis": "at 90° to its shortest bond (to S)", "isotope": "17O", "quadrupole_coupling_size_MHz": 11.0, "highest_NQR_line_MHz": 3.23}, "O5": {"Vzz_1e21_V_per_m2": -12.8, "asymmetry": 0.68, "Vzz_axis": "at 86° to its shortest bond (to S)", "isotope": "17O", "quadrupole_coupling_size_MHz": 7.9, "highest_NQR_line_MHz": 2.21}, "O6": {"Vzz_1e21_V_per_m2": -12.1, "asymmetry": 0.67, "Vzz_axis": "at 84° to its shortest bond (to S)", "isotope": "17O", "quadrupole_coupling_size_MHz": 7.47, "highest_NQR_line_MHz": 2.09}, "O7": {"Vzz_1e21_V_per_m2": -16.9, "asymmetry": 0.25, "Vzz_axis": "at 90° to its shortest bond (to S)", "isotope": "17O", "quadrupole_coupling_size_MHz": 10.5, "highest_NQR_line_MHz": 3.11}, "O8": {"Vzz_1e21_V_per_m2": 12.8, "asymmetry": 0.42, "Vzz_axis": "towards a neighbouring S", "isotope": "17O", "quadrupole_coupling_size_MHz": 7.9, "highest_NQR_line_MHz": 2.3}}}, "structure": {"cell": {"a": 8.414, "c": 22.317}, "sites": [["Ni", "3a", 0, 0, 0], ["Ni", "3a", 0, 0, 0.2063], ["Ni", "3a", 0, 0, 0.4924], ["S", "9b", 0.0073, 0.7102, 0.597], ["S", "9b", 0.019, 0.2945, 0.0986], ["O", "9b", 0.0077, 0.799, 0.5413], ["O", "9b", 0.0313, 0.2056, 0.4368], ["O", "9b", 0.0884, 0.2282, 0.0507], ["O", "9b", 0.1029, 0.2555, 0.7585], ["O", "9b", 0.1265, 0.47, 0.8243], ["O", "9b", 0.1589, 0.7032, 0.9273], ["O", "9b", 0.1688, 0.7451, 0.3142], ["O", "9b", 0.1917, 0.7492, 0.612]], "relaxed_in": "r²SCAN+U (U = 2.4 eV on Ni)", "starting_structure": "a calculated one from the Materials Project"}, "ground_state": {"method": "r²SCAN+U", "program": "our DFT code", "energy_above_hull_meV_per_atom": 167, "magnetic_order": "ferrimagnetic"}, "notes_on_the_results": {"notes": ["By Löwdin's projections, O1's p orbital along the axis of Vzz holds 1.47 electrons, and the two across it 1.78 each on average; O4's p orbital along the axis of Vzz holds 1.83 electrons, and the two across it 1.40 each on average; O7's p orbital along the axis of Vzz holds 1.83 electrons, and the two across it 1.41 each on average. These counts move charge from anions to cations, so they compare only between sites with like neighbours, and to about 0.03 electron. In our tests such counts followed large changes of a gradient, but not always those of about 10%.", "The gradient at Ni1, Ni2 and Ni3 is less sure than the known error says. In our repeats of gradients over 0.3 × 10²¹ V/m² that passed our other checks, our DFT code's and VASP's sizes differed by over a quarter at 17 of 48 sites of Ni and 12 of 44 of Ir, against 4% of all others.", "Where the asymmetry is near 1, Vzz's sign and axis say little.", "The remaining notes are on the crystal's structure and ground state.", "The electrons with a U may settle in several states, and this is the lowest that a search found in this cell."]}, "run_times": {"this_property": ["Our DFT code, r²SCAN+U single point with electric field gradients (33 atoms, 98 k-points, spin-polarised): 77 s on 16 vCPUs (AMD EPYC).", "Our DFT code, r²SCAN+U single point (33 atoms, 98 k-points, spin-polarised): 92 s on 16 vCPUs (AMD EPYC).", "Together these used 45 vCPU-minutes."]}}